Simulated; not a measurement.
{"material": "Al(001) on BeO(10−10) (wurtzite structure)", "family": "metal films on oxides and halides", "design": {"metal": "Al(001)", "substrate": "BeO(10-10)"}, "interface": "Al(001) on BeO(10−10) (wurtzite structure)", "metal_structure": "fcc", "model": "A clean film on a clean face, at 0 K. It is strained to a common cell with at least six of its atoms to a layer, and never to a smaller one or a multiple of that, even where the two lattices match, so it usually meets the face at many different sites. The work of adhesion is the work to part them, or twice the metal's surface energy if that is less. The contact angle follows from it by the Young–Dupré equation.", "method": "r²SCAN+rVV10 with PAW at 450 eV, in the DFT code. The learned potential PET-MAD searched for the face's reconstruction and the film's placing, and DFT relaxed the lowest that it found, with the ceramic's lower half held and the film's outer layers rigid. There is no dipole correction. Each material's crystal and surface energy, and an insulator's band edges, were calculated once beforehand, and aren't among this design's timed runs.", "check_against_measurements": {"summary": "The work of adhesion was compared with published wetting, mostly read at second hand (Harding 1970, Ogino 1973, Li 1992, Gladkikh 2015, and others). Nearly all is of liquid drops, whose works were divided by 0.78, the median ratio of the liquids' measured tensions to the calculated surface energies. On 46 pairs, changes were 0.73 J/m² off, against 0.84 for predicting none, but changes of substrate alone were no better than predicting none, and Fe, Co and Ni on silica came out about 1 J/m² too low. So the least change is supported only for a change of metal. A single contact angle, fitted to all pairs, does better, at 0.60. Pairs that reacted in the laboratory were left out, though some are allowed here, such as Ti on MgO. The angle was not scored, and the height and the barrier are unchecked. Three pairs that were found later, on Y₂O₃ and BaTiO₃, were missed by 0.4 to 0.6 J/m², and leave those figures nearly as they are. Only 16 of the listed crystals were compared, so the rest are unchecked, as are films of Sb, Bi and compounds.", "properties": {"work of adhesion": {"bar": "missed, with an error in a change of 0.73 J/m² where at most 0.45 was allowed, and 73% of signs right where 80% were needed", "least_change_taken_as_resolved": "0.8 J/m²"}}, "failed": {"a work of adhesion's change between two substrates": "an error in a change of 0.68 J/m², against a bar of 0.45 and 0.60 for predicting no change"}}, "known_limit": "The work to part is the strained film's, while the metal's surface energy is the unstrained one. The contact angle, the cap on the work of adhesion and any interface energy therefore mix the two, and may be biased where the strain changes the film's area by over 5%, as it does in this cell. The size of that bias wasn't calculated.", "caution": "Some of these results are doubtful; see the notes after them.", "work_of_adhesion_J_per_m2": 0.47, "work_to_part_J_per_m2": 0.47, "work_to_part_before_sides_relax_J_per_m2": 1.11, "work_to_part_by_PET_MAD_J_per_m2": 0.38, "given_back_as_sides_relax_J_per_m2": {"film": 0.24, "ceramic": 0.4}, "contact_angle_degrees": 127, "metal_surface_energy_J_per_m2": 1.2, "ceramic_surface_energy_mean_of_both_faces_J_per_m2": 1.71, "first_layer_above_highest_ceramic_atom_angstrom": 2.32, "first_layer_to_nearest_ceramic_atom": {"Al–Be": {"least_angstrom": 2.57, "mean_angstrom": 2.91, "film_atoms": 11, "film_atoms_near_the_least": 7, "near_means_within_angstrom": 0.35}, "Al–O": {"least_angstrom": 1.94, "mean_angstrom": 2.69, "film_atoms": 11, "film_atoms_near_the_least": 5, "near_means_within_angstrom": 0.35}}, "in_the_top_angstrom_of_a_cell_of_the_bare_face": "2 O and 2 Be", "area_angstrom2": 93.8, "film_principal_strains": [0.0598, 0.0107], "angle_as_laid_between_film_shortest_in_plane_bond_and_face_shortest_repeat_degrees": 33.0, "k_mesh": [3, 3, 1], "electron_barrier_with_HSE06_edges_eV": 4.25, "ceramic_HSE06_gap_on_its_mesh_eV": 9.63, "barrier_range_over_the_middle_atoms_eV": 0.61, "barrier_definition": "The bulk's HSE06 conduction edge, lined up on the electrostatic potential at the slab's middle atoms, less the slab's r²SCAN+rVV10 Fermi level. The range is the span of those atoms' line-ups. That span is between single sites of a thin, relaxed slab, and isn't the mean's error. In 173 test designs the innermost atoms alone moved the mean by at most about 0.25 eV.", "bulk_HSE06_and_r2SCAN_edges_seconds_on_16_CPUs": 11, "structure_relaxed_by_PET_MAD": {"cell_angstrom": [[2.687, 8.725, 0.0], [-10.747, 0.0, 0.0], [0.0, 0.0, 27.376]], "elements": ["Be", "Be", "Be", "Be", "Be", "Be", "Be", "Be", "O", "O", "O", "O", "O", "O", "O", "O", "Be", "Be", "Be", "Be", "Be", "Be", "Be", "Be", "O", "O", "O", "O", "O", "O", "O", "O", "Be", "Be", "Be", "Be", "Be", "Be", "Be", "Be", "O", "O", "O", "O", "O", "O", "O", "O", "Be", "Be", "Be", "Be", "Be", "Be", "Be", "Be", "O", "O", "O", "O", "O", "O", "O", "O", "Be", "Be", "Be", "Be", "Be", "Be", "Be", "Be", "O", "O", "O", "O", "O", "O", "O", "O", "Be", "Be", "Be", "Be", "Be", "Be", "Be", "Be", "O", "O", "O", "O", "O", "O", "O", "O", "Be", "Be", "Be", "Be", "Be", "Be", "Be", "Be", "O", "O", "O", "O", "O", "O", "O", "O", "Be", "Be", "Be", "Be", "Be", "Be", "Be", "Be", "O", "O", "O", "O", "O", "O", "O", "O", "Al", "Al", "Al", "Al", "Al", "Al", "Al", "Al", "Al", "Al", "Al", "Al", "Al", "Al", "Al", "Al", "Al", "Al", "Al", "Al", "Al", "Al", "Al", "Al", "Al", "Al", "Al", "Al", "Al", "Al", "Al", "Al", "Al", "Al", "Al", "Al", "Al", "Al", "Al", "Al", "Al", "Al", "Al", "Al"], "positions_angstrom": [[-2.687, 7.883, 5.75], [-5.374, 3.52, 5.75], [-0.0, 7.883, 5.75], [-2.687, 3.52, 5.75], [-8.06, 7.883, 5.75], [-0.0, 3.52, 5.75], [-5.374, 7.883, 5.75], [-8.06, 3.52, 5.75], [-5.374, 2.053, 5.5], [-5.374, 6.415, 5.5], [-2.688, 2.053, 5.5], [-2.688, 6.415, 5.5], [-0.001, 2.053, 5.5], [-0.001, 6.415, 5.5], [-8.061, 2.053, 5.5], [-8.061, 6.415, 5.5], [-6.717, 1.495, 6.079], [-6.717, 5.857, 6.079], [-4.031, 1.495, 6.079], [-4.031, 5.857, 6.079], [-1.344, 1.495, 6.079], [-1.344, 5.857, 6.079], [-9.404, 1.495, 6.079], [1.343, 5.857, 6.079], [-6.718, 4.211, 6.15], [-6.718, 8.573, 6.15], [-4.031, 4.211, 6.15], [-4.031, 8.573, 6.15], [-1.344, 4.211, 6.15], [-1.344, 8.573, 6.15], [-9.404, 4.211, 6.15], [1.342, 8.573, 6.15], [-6.717, 0.046, 7.84], [-6.717, 4.408, 7.84], [-4.03, 0.046, 7.84], [-4.03, 4.408, 7.84], [-1.344, 0.046, 7.84], [-1.344, 4.408, 7.84], [-9.404, 0.046, 7.84], [1.343, 4.408, 7.84], [-6.717, 1.653, 7.819], [-6.717, 6.016, 7.819], [-4.03, 1.653, 7.819], [-4.03, 6.016, 7.819], [-1.344, 1.653, 7.819], [-1.344, 6.016, 7.819], [-9.404, 1.653, 7.819], [1.343, 6.016, 7.819], [-5.373, 2.186, 8.544], [-5.373, 6.549, 8.544], [-2.687, 2.186, 8.544], [-2.687, 6.549, 8.544], [-0.0, 2.186, 8.544], [-0.0, 6.549, 8.544], [-8.06, 2.186, 8.544], [-8.06, 6.549, 8.544], [-5.373, 3.834, 8.544], [-5.373, 8.196, 8.544], [-2.687, 3.834, 8.544], [-2.687, 8.196, 8.544], [-0.0, 3.834, 8.544], [-0.0, 8.196, 8.544], [-8.06, 3.834, 8.544], [-8.06, 8.196, 8.544], [-5.376, 0.008, 10.106], [-5.373, 4.375, 10.117], [-2.687, 0.004, 10.115], [-2.686, 4.369, 10.111], [0.001, 0.008, 10.109], [-0.002, 4.363, 10.112], [-8.062, 0.003, 10.117], [-8.061, 4.37, 10.108], [-5.372, 1.648, 10.148], [-5.374, 6.006, 10.154], [-2.691, 1.641, 10.159], [-2.688, 6.002, 10.146], [-0.002, 1.642, 10.142], [0.001, 6.001, 10.168], [-8.054, 1.638, 10.152], [-8.057, 6.0, 10.147], [-6.712, 2.204, 10.822], [-6.723, 6.572, 10.828], [-4.033, 2.21, 10.827], [-4.027, 6.572, 10.816], [-1.34, 2.201, 10.831], [-1.353, 6.572, 10.816], [-9.408, 2.196, 10.82], [1.358, 6.568, 10.825], [-6.715, 3.833, 10.886], [-6.725, 8.188, 10.871], [-4.029, 3.839, 10.896], [-4.021, 8.19, 10.869], [-1.356, 3.826, 10.861], [-1.357, 8.185, 10.856], [-9.394, 3.822, 10.849], [1.354, 8.183, 10.854], [-4.061, 8.038, 12.527], [-6.733, 3.669, 12.52], [-1.322, 8.042, 12.507], [-4.012, 3.674, 12.542], [1.324, 8.049, 12.504], [-1.312, 3.676, 12.518], [-6.7, 8.048, 12.535], [-9.436, 3.673, 12.49], [-6.708, 2.041, 12.541], [-6.721, 6.391, 12.542], [-4.044, 2.052, 12.545], [-4.027, 6.384, 12.526], [-1.341, 2.047, 12.54], [-1.358, 6.409, 12.554], [-9.404, 2.033, 12.514], [1.364, 6.412, 12.562], [-5.376, 1.431, 13.126], [-5.376, 5.807, 13.072], [-2.684, 1.385, 13.009], [-2.692, 5.793, 13.105], [0.006, 1.477, 13.179], [0.006, 5.741, 12.924], [-8.065, 1.363, 12.98], [-8.051, 5.81, 13.171], [-5.379, 4.243, 13.254], [-5.374, 8.601, 13.153], [-2.657, 4.237, 13.284], [-2.685, 8.591, 13.251], [0.004, 4.261, 13.109], [-0.004, 8.613, 13.095], [-8.086, 4.222, 13.239], [-8.073, 8.603, 13.248], [-13.378, 8.413, 15.19], [-4.029, 10.672, 16.023], [-7.137, 6.243, 15.913], [-8.205, 8.601, 15.162], [-11.949, 10.581, 15.811], [-13.44, 12.856, 15.204], [-7.79, 11.264, 15.668], [-10.573, 12.722, 15.297], [-14.738, 6.319, 15.874], [-5.59, 12.671, 15.175], [-10.694, 8.084, 15.928], [-12.304, 7.288, 17.919], [-14.709, 8.794, 17.9], [-5.609, 6.5, 18.039], [-8.073, 8.074, 17.922], [-10.539, 9.748, 18.021], [-13.04, 11.313, 18.065], [-6.373, 10.468, 17.876], [-8.845, 12.132, 17.906], [-11.231, 13.642, 17.973], [-4.7, 12.915, 17.92], [-7.118, 14.527, 17.79], [-12.629, 9.299, 19.881], [-4.325, 10.885, 19.881], [-6.034, 8.506, 19.881], [-8.477, 10.092, 19.881], [-10.919, 11.678, 19.881], [-13.362, 13.265, 19.881], [-6.767, 12.472, 19.881], [-9.21, 14.058, 19.881], [-14.339, 6.919, 19.881], [-5.058, 14.851, 19.881], [-10.187, 7.713, 19.881], [-12.263, 7.316, 21.876], [-14.705, 8.902, 21.876], [-5.668, 6.523, 21.876], [-8.11, 8.109, 21.876], [-10.553, 9.695, 21.876], [-12.995, 11.282, 21.876], [-6.401, 10.489, 21.876], [-8.843, 12.075, 21.876], [-11.286, 13.661, 21.876], [-4.691, 12.868, 21.876], [-7.134, 14.454, 21.876]]}, "structure_relaxed_by_DFT": {"cell_angstrom": [[2.687, 8.725, 0.0], [-10.747, 0.0, 0.0], [0.0, 0.0, 27.376]], "elements": ["Be", "Be", "Be", "Be", "Be", "Be", "Be", "Be", "O", "O", "O", "O", "O", "O", "O", "O", "Be", "Be", "Be", "Be", "Be", "Be", "Be", "Be", "O", "O", "O", "O", "O", "O", "O", "O", "Be", "Be", "Be", "Be", "Be", "Be", "Be", "Be", "O", "O", "O", "O", "O", "O", "O", "O", "Be", "Be", "Be", "Be", "Be", "Be", "Be", "Be", "O", "O", "O", "O", "O", "O", "O", "O", "Be", "Be", "Be", "Be", "Be", "Be", "Be", "Be", "O", "O", "O", "O", "O", "O", "O", "O", "Be", "Be", "Be", "Be", "Be", "Be", "Be", "Be", "O", "O", "O", "O", "O", "O", "O", "O", "Be", "Be", "Be", "Be", "Be", "Be", "Be", "Be", "O", "O", "O", "O", "O", "O", "O", "O", "Be", "Be", "Be", "Be", "Be", "Be", "Be", "Be", "O", "O", "O", "O", "O", "O", "O", "O", "Al", "Al", "Al", "Al", "Al", "Al", "Al", "Al", "Al", "Al", "Al", "Al", "Al", "Al", "Al", "Al", "Al", "Al", "Al", "Al", "Al", "Al", "Al", "Al", "Al", "Al", "Al", "Al", "Al", "Al", "Al", "Al", "Al", "Al", "Al", "Al", "Al", "Al", "Al", "Al", "Al", "Al", "Al", "Al"], "positions_angstrom": [[-2.687, 7.883, 5.75], [-5.374, 3.52, 5.75], [-0.0, 7.883, 5.75], [-2.687, 3.52, 5.75], [-8.06, 7.883, 5.75], [-0.0, 3.52, 5.75], [-5.374, 7.883, 5.75], [-8.06, 3.52, 5.75], [-5.374, 2.053, 5.5], [-5.374, 6.415, 5.5], [-2.688, 2.053, 5.5], [-2.688, 6.415, 5.5], [-0.001, 2.053, 5.5], [-0.001, 6.415, 5.5], [-8.061, 2.053, 5.5], [-8.061, 6.415, 5.5], [-6.717, 1.495, 6.079], [-6.717, 5.857, 6.079], [-4.031, 1.495, 6.079], [-4.031, 5.857, 6.079], [-1.344, 1.495, 6.079], [-1.344, 5.857, 6.079], [-9.404, 1.495, 6.079], [1.343, 5.857, 6.079], [-6.718, 4.211, 6.15], [-6.718, 8.573, 6.15], [-4.031, 4.211, 6.15], [-4.031, 8.573, 6.15], [-1.344, 4.211, 6.15], [-1.344, 8.573, 6.15], [-9.404, 4.211, 6.15], [1.342, 8.573, 6.15], [-6.717, 0.046, 7.84], [-6.717, 4.408, 7.84], [-4.03, 0.046, 7.84], [-4.03, 4.408, 7.84], [-1.344, 0.046, 7.84], [-1.344, 4.408, 7.84], [-9.404, 0.046, 7.84], [1.343, 4.408, 7.84], [-6.717, 1.653, 7.819], [-6.717, 6.016, 7.819], [-4.03, 1.653, 7.819], [-4.03, 6.016, 7.819], [-1.344, 1.653, 7.819], [-1.344, 6.016, 7.819], [-9.404, 1.653, 7.819], [1.343, 6.016, 7.819], [-5.373, 2.186, 8.544], [-5.373, 6.549, 8.544], [-2.687, 2.186, 8.544], [-2.687, 6.549, 8.544], [-0.0, 2.186, 8.544], [-0.0, 6.549, 8.544], [-8.06, 2.186, 8.544], [-8.06, 6.549, 8.544], [-5.373, 3.834, 8.544], [-5.373, 8.196, 8.544], [-2.687, 3.834, 8.544], [-2.687, 8.196, 8.544], [-0.0, 3.834, 8.544], [-0.0, 8.196, 8.544], [-8.06, 3.834, 8.544], [-8.06, 8.196, 8.544], [-5.379, 0.011, 10.123], [-5.374, 4.379, 10.136], [-2.688, 0.009, 10.134], [-2.689, 4.374, 10.126], [0.004, 0.012, 10.124], [-0.001, 4.371, 10.13], [-8.061, 0.007, 10.139], [-8.059, 4.374, 10.126], [-5.375, 1.655, 10.131], [-5.375, 6.013, 10.135], [-2.693, 1.649, 10.14], [-2.691, 6.009, 10.13], [-0.001, 1.651, 10.129], [0.0, 6.012, 10.148], [-8.056, 1.648, 10.136], [-8.057, 6.008, 10.13], [-6.712, 2.197, 10.846], [-6.72, 6.564, 10.849], [-4.038, 2.201, 10.849], [-4.031, 6.563, 10.844], [-1.342, 2.198, 10.847], [-1.358, 6.566, 10.838], [-9.405, 2.196, 10.842], [1.359, 6.566, 10.843], [-6.717, 3.841, 10.871], [-6.724, 8.195, 10.852], [-4.031, 3.846, 10.873], [-4.023, 8.195, 10.854], [-1.356, 3.834, 10.836], [-1.36, 8.192, 10.833], [-9.394, 3.831, 10.834], [1.357, 8.191, 10.832], [-4.056, 8.05, 12.541], [-6.735, 3.683, 12.528], [-1.326, 8.067, 12.502], [-4.017, 3.688, 12.538], [1.331, 8.074, 12.505], [-1.321, 3.701, 12.51], [-6.7, 8.06, 12.538], [-9.427, 3.697, 12.504], [-6.708, 2.043, 12.515], [-6.717, 6.396, 12.51], [-4.051, 2.056, 12.516], [-4.037, 6.39, 12.505], [-1.342, 2.063, 12.512], [-1.363, 6.422, 12.526], [-9.4, 2.05, 12.502], [1.366, 6.426, 12.533], [-5.379, 1.45, 13.176], [-5.379, 5.821, 13.122], [-2.69, 1.419, 13.046], [-2.702, 5.819, 13.15], [0.004, 1.505, 13.187], [0.004, 5.78, 12.96], [-8.061, 1.395, 13.038], [-8.046, 5.827, 13.186], [-5.38, 4.24, 13.218], [-5.377, 8.618, 13.127], [-2.661, 4.247, 13.229], [-2.682, 8.592, 13.225], [0.0, 4.291, 13.072], [-0.0, 8.64, 13.042], [-8.084, 4.238, 13.218], [-8.066, 8.628, 13.21], [-13.306, 8.327, 15.187], [-3.999, 10.6, 15.951], [-7.109, 6.237, 15.869], [-8.19, 8.573, 15.147], [-11.92, 10.505, 15.768], [-13.443, 12.795, 15.186], [-7.88, 11.284, 15.648], [-10.545, 12.687, 15.259], [-14.74, 6.262, 15.842], [-5.566, 12.62, 15.199], [-10.63, 7.944, 16.001], [-12.324, 7.278, 17.942], [-14.725, 8.801, 17.902], [-5.628, 6.495, 18.036], [-8.086, 8.092, 17.908], [-10.555, 9.749, 18.013], [-13.049, 11.278, 18.042], [-6.37, 10.514, 17.852], [-8.846, 12.102, 17.952], [-11.25, 13.633, 17.982], [-4.69, 12.894, 17.911], [-7.115, 14.51, 17.824], [-12.637, 9.296, 19.882], [-4.332, 10.882, 19.882], [-6.042, 8.502, 19.882], [-8.485, 10.089, 19.882], [-10.927, 11.675, 19.882], [-13.37, 13.262, 19.882], [-6.775, 12.468, 19.882], [-9.217, 14.055, 19.882], [-14.346, 6.916, 19.882], [-5.065, 14.848, 19.882], [-10.194, 7.709, 19.882], [-12.27, 7.313, 21.877], [-14.713, 8.899, 21.877], [-5.676, 6.52, 21.877], [-8.118, 8.106, 21.877], [-10.561, 9.692, 21.877], [-13.003, 11.279, 21.877], [-6.408, 10.485, 21.877], [-8.851, 12.072, 21.877], [-11.293, 13.658, 21.877], [-4.699, 12.865, 21.877], [-7.141, 14.451, 21.877]]}, "notes_on_the_results": {"warnings": ["The first layer's atoms have moved sideways against one another by 0.9 Å in rms, so that layer has turned or rearranged under the rest of the film, and the results are for that structure. In PET-MAD this placing takes 0.38 J/m² to part, against a median of 0.30 for all 16.", "Relaxed from where they part, the two sides would give 0.59 J/m². The work to part is less, since a side lies lower when it's relaxed as it was first made."]}, "run_times": ["search of a film's placings with PET-MAD (172 atoms): 230 s on 16 vCPUs (AMD EPYC).", "r²SCAN+rVV10 relaxation of a slab, 5 runs (44 to 172 atoms): 30 to 290 s each on 16 vCPUs (AMD EPYC).", "r²SCAN+rVV10 levels of a slab (172 atoms): 77 s on 16 vCPUs (Intel Xeon)."]}